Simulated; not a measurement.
{"defect": "interstitial F", "place": "1.9 Å from the electrode's outer plane at interface 1", "stack": "amorphous HfO₂ between Pt(111) electrodes", "series": ["Interstitial F, in a stack of amorphous HfO₂ between Pt(111) electrodes, by its depth", "Interstitials at interface 1, in a stack of amorphous HfO₂ between Pt(111) electrodes, by the element", "Interstitial F at the interface, for amorphous HfO₂ between electrodes, by the electrode"], "model": "The clean cell has 213 atoms and an area of 101 Å², with sides of 10.0 and 10.0 Å. It repeats the electrode and the oxide with no vacuum, so it's a shorted capacitor with two interfaces, whose outer planes of metal are 19.1 Å apart. The electrode is 5 atomic planes of fcc Pt(111). It has r²SCAN's lattice. The oxide has its exact formula, with no further oxygen for the electrode. So thin a glass lies partly in layers along the electrodes. The learned potential PET-MAD melted the oxide and cooled it over 19 ps to its bulk's density, with springs that kept the electrode whole and the layers from mixing. r²SCAN took the lowest of 3 such stacks, tried 28 local disturbances on it (none of the last round lowered it by over 0.06 eV), and relaxed its atoms and period. It is one model, and a real interface has many structures. A barrier comes from a straight line through the oxide's inner potentials, extended towards the metal, though in a glass they can bend. ", "method": "Plane-wave PAW DFT, with waves that fade out about a cutoff of 510 eV and end at 561, a shifted 2×2×1 k-mesh and 0.2 eV of Gaussian smearing, extrapolated to none. The meta-GGA r²SCAN relaxed all the atoms. The screened hybrid HSE06, the meta-GGA LAK and the GGA PBEsol are single points on its structures. Each functional's last run had a search for lower electronic states, and a free spin unless a note says otherwise. A hybrid gives the oxide the widest gap of these, and is the least suited to the metal. The learned potential PET-MAD tried it in 14 voids of this region, and relaxed 28 more starts around the best. r²SCAN relaxed 5 of the resulting forms. Before r²SCAN's lowest form was chosen, another learned potential relaxed 64 distortions of the best so far, and r²SCAN relaxed 2 of the new forms that it gave. The lattice is the clean stack's. Every formation energy includes r²SCAN's step to a 4×4×1 mesh, which is +0.04 eV. The oxide's band edges are its bulk's in the same functional, lined up by the potential at its inner atoms. A glass's lie in the tails of its bands. The cell is neutral, so any charge on the defect comes from the electrodes, whose Fermi level sets it. Every value is for this cell's 9.9 × 10¹³ defects per cm², with no correction to a lone defect. Inside the oxide that density favours smaller charges, lowers a positive defect's levels and raises a negative one's. No value has vibrations or temperature.", "known_errors": "Against 10 measured barriers for electrons, in stacks with stoichiometric interfaces, HSE06 was 1.34 eV off on average (42% of their size), mostly too low. That failed our check, as it did no better between like cases than predicting no change. Against 8 measured barriers for electrons, in stacks with oxidised interfaces, HSE06 was 0.80 eV off on average (25% of their size), mostly too low. That failed our check, as it did no better between like cases than predicting no change. A defect's shift of the barrier had the measured sign in 9 of 9 cases in HSE06, as a median over sites, though 7 of those medians were under 0.1 eV. No formation energy or size of a shift was checked. Where this model's barriers differ from a real gate's, a defect inside the oxide can take another charge there, and its energy differs by about its charge times that. In r²SCAN, doubling the cell's area (at one k-point) lowered the formation energies of charged defects inside the oxide by 0.07 to 0.21 eV in HfO₂ (four cases, averaging 3.5% of their mean size) and by 0.4 to 0.5 eV in SiO₂ (three, 23%). It moved two in amorphous Al₂O₃ by −0.1 and +0.7 eV, the second of which had rebuilt the small cell's glass, and two at an interface by up to 0.06 eV. A harder search, from other random starts, agreed within 0.02 eV in 22 of 23 sampled cases, and lowered one O vacancy in a glass by 1.4 eV (23%). Both used only PET-MAD. Further starts from another learned potential lowered 5 of 50 cases by over 0.1 eV, by a median of 0.4 eV (19%) and up to 4.8, and the method says whether this case had those. No search annealed, so a lower form can still be missed, above all in a glass.", "notes": ["It's only metastable here: a relaxation in which the atom left this region gave a lower formation energy, of about −3.17 eV in r²SCAN.", "With a free spin HSE06 makes a false magnet of this electrode (0.46 μB on its average atom), so its values here have no spin.", "With a free spin LAK makes a false magnet of this electrode (0.43 μB on its average atom), so its values here have no spin."], "conventions": "A formation energy exchanges atoms with F₂ molecules. Edges and peaks count from the Fermi level, and the near atoms' places from the defect, with z rising through the oxide from interface 1 to 2. The barrier runs from the Fermi level to the oxide's conduction edge. The bands' shift fades towards a far electrode because the two are shorted. The barrier's shift follows that of the bands back to the nearer interface, and a positive one raises the electrode's effective work function. A peak is one in the density of Kohn–Sham states on the oxide's atoms near the defect, between −5 and +2.8 eV, and isn't a charge transition level. An orbital of both spins that lay wholly on those atoms would count as two states.", "formation_energy_eV": {"HSE06": -2.27, "LAK": -2.62, "r²SCAN": -2.56, "PBEsol": -2.34}, "electron_barrier_of_the_clean_interface_eV": {"HSE06": 3.23, "LAK": 2.77, "r²SCAN": 2.7, "PBEsol": 2.36}, "shift_of_that_barrier_eV": {"HSE06": 0.08, "LAK": 0.07, "r²SCAN": 0.06, "PBEsol": 0.06}, "agreement_of_the_functionals": {"formation_energy": "the same sign in all, with a spread of 0.35 eV, or 14% of its mean size", "shift_of_the_barrier": "the same sign in all, with a spread of 0.02 eV, or 30% of its mean size"}, "relaxed_structure": {"r²SCAN": {"bonds_angstrom": {"F214": {"Hf184": 2.22, "Hf96": 2.23}}, "broken_bonds_angstrom": {"O150–Hf204": 3.45}, "largest_move_of_a_host_atom_angstrom": {"within 5 Å": 0.72, "beyond": 0.11}, "near_atoms_angstrom": {"F214": [0.0, 0.0, 0.0], "Hf184": [1.16, 1.73, 0.79], "Hf96": [-2.02, 0.84, 0.4], "O150": [-0.77, 1.27, 1.9], "O129": [1.93, 0.03, 1.57], "O159": [-0.62, 2.46, -0.21], "Pt67": [0.3, -1.4, -2.16], "O174": [-2.17, -1.26, 0.86], "Pt68": [1.14, 1.28, -2.21], "O161": [1.19, -2.38, 1.11], "Pt64": [-1.7, 0.58, -2.28], "Hf204": [-0.69, -2.18, 2.03], "Hf193": [2.99, -1.5, 0.76], "Pt71": [2.96, -0.69, -1.9], "Pt63": [-2.37, -2.0, -2.06], "O209": [3.27, 1.95, 0.29], "O156": [1.4, 1.97, 2.96]}}}, "other_minima_without_the_electronic_search": {"r²SCAN": [{"eV_higher": 0.13, "bonded_to": "two Hf and one Pt"}]}, "electrons": {"HSE06": {"oxide_edges_nearest_the_defect_in_the_clean_stack_eV": {"valence": -2.33, "conduction": 3.23}, "those_edges_as_the_layer_of_defects_shifts_them_eV": {"valence": -2.26, "conduction": 3.3}, "peaks_that_it_adds_in_that_gap": "none found", "bader_electrons_gained_by_the_electrode": -0.52, "bader_charges": {"F214": -0.8, "Hf184": 2.75, "Hf96": 2.66}, "their_changes_from_the_clean_stack": {"Hf184": 0.05, "Hf96": 0.06}, "shift_of_the_oxide's_bands_eV_by_distance_from_that_interface": {"4 Å": 0.08, "7 Å": 0.05, "10 Å": 0.05, "13 Å": 0.04, "15 Å": 0.02}}, "LAK": {"oxide_edges_nearest_the_defect_in_the_clean_stack_eV": {"valence": -1.82, "conduction": 2.77}, "those_edges_as_the_layer_of_defects_shifts_them_eV": {"valence": -1.76, "conduction": 2.83}, "peaks_that_it_adds_in_that_gap": "none found", "bader_electrons_gained_by_the_electrode": -0.52, "bader_charges": {"F214": -0.8, "Hf184": 2.74, "Hf96": 2.66}, "their_changes_from_the_clean_stack": {"Hf184": 0.05, "Hf96": 0.06}, "shift_of_the_oxide's_bands_eV_by_distance_from_that_interface": {"4 Å": 0.06, "7 Å": 0.04, "10 Å": 0.04, "13 Å": 0.03, "15 Å": 0.02}}, "r²SCAN": {"oxide_edges_nearest_the_defect_in_the_clean_stack_eV": {"valence": -1.75, "conduction": 2.7}, "those_edges_as_the_layer_of_defects_shifts_them_eV": {"valence": -1.69, "conduction": 2.76}, "peaks_that_it_adds_in_that_gap": "none found", "bader_electrons_gained_by_the_electrode": -0.51, "bader_charges": {"F214": -0.78, "Hf184": 2.69, "Hf96": 2.6}, "their_changes_from_the_clean_stack": {"Hf184": 0.05, "Hf96": 0.06}, "spin_on_the_near_atoms_muB": 0.0, "shift_of_the_oxide's_bands_eV_by_distance_from_that_interface": {"4 Å": 0.06, "7 Å": 0.04, "10 Å": 0.04, "13 Å": 0.03, "15 Å": 0.02}}, "PBEsol": {"oxide_edges_nearest_the_defect_in_the_clean_stack_eV": {"valence": -1.53, "conduction": 2.36}, "those_edges_as_the_layer_of_defects_shifts_them_eV": {"valence": -1.48, "conduction": 2.41}, "peaks_that_it_adds_in_that_gap": "none found", "bader_electrons_gained_by_the_electrode": -0.47, "bader_charges": {"F214": -0.75, "Hf184": 2.58, "Hf96": 2.49}, "their_changes_from_the_clean_stack": {"Hf184": 0.05, "Hf96": 0.06}, "spin_on_the_near_atoms_muB": 0.0, "shift_of_the_oxide's_bands_eV_by_distance_from_that_interface": {"4 Å": 0.05, "7 Å": 0.03, "10 Å": 0.04, "13 Å": 0.03, "15 Å": 0.02}}}, "run_times": ["survey of an interstitial's places with the learned potential PET-MAD (214 atoms): 156 s on 16 vCPUs (AMD EPYC).", "search of the defect's forms with the learned potential PET-MAD (214 atoms): 200 s on 16 vCPUs (Intel Xeon).", "relaxation with r²SCAN, 8 runs (213 to 214 atoms): 173 to 1,432 s each on 16 vCPUs (AMD EPYC, AMD EPYC 9755, Intel Xeon, Intel Xeon 6975P-C).", "single point with r²SCAN, 4 runs (213 to 214 atoms): 204 to 2,106 s each on 32 vCPUs (AMD EPYC, AMD EPYC 9755).", "relaxations with a learned potential, and not DFT (214 atoms): 9 s on one shared H100.", "single point with HSE06, 2 runs (213 atoms): 77 to 437 s each on one H200.", "single point with HSE06 (214 atoms): 77 s on one H100.", "single point with LAK (213 atoms): 2,250 s on 32 vCPUs (AMD EPYC).", "single point with LAK, 2 runs (213 to 214 atoms): 518 to 1,212 s each on 16 vCPUs (AMD EPYC, AMD EPYC 9755).", "single point with PBEsol, 2 runs (213 to 214 atoms): 351 to 595 s each on 32 vCPUs (AMD EPYC)."]}